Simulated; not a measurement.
{"formula": "MoSeS", "space_group": "R3m", "property": "point defect", "of": {"defect": "N on Se's site"}, "method": {"name": "HSE06 supercell at one k-point, with the atoms held where r²SCAN+rVV10 left them after a search in PBEsol, and corrected for its size", "program": "VASP 6.6.1, with our DFT code for the band gap and the permittivities, our DFT code for the step to the valence-band top, and pydefect 0.10.1 for the correction", "known_error": "Only two deep acceptors' levels were checked, which were 0.06 and 0.13 eV deeper than measured. Any check of this hybrid's levels against measurement, here or in the notes, used r²SCAN's step from the supercell's highest filled level to the valence-band top. None was repeated with the hybrid's own step, which is used here. That step is calculated in our DFT code, and is taken to be the same in VASP."}, "notes": ["Charges from +1 to −1 were calculated, in a supercell of 48 atoms whose images lie 9.8 Å apart. There, at one mean-value k-point, away from Γ, VASP relaxed six defect structures with PBEsol, and then, with r²SCAN+rVV10, the best at each charge that the defect held. A relaxation stops, often at its first step in the second functional, once it is predicted to gain under 4 meV more in the first or 8 meV in the second, and that gain is counted. One that runs out of steps may have up to 50 meV left. The size correction (after Kumagai and Oba) uses a static permittivity of 6.6 to 16.0 by axis.", "Only the nearest neighbours are listed, so longer bonds may be left out."], "caution": "Some of these results are doubtful; see the notes after them.", "structure": {"cell": {"a": 3.241, "c": 19.07}, "sites": [["Mo", "3a", 0, 0, 0], ["Se", "3a", 0, 0, 0.2447], ["S", "3a", 0, 0, 0.4131]], "relaxed_in": "r²SCAN+rVV10", "starting_structure": "a calculated one from the Open Quantum Materials Database"}, "values": {"host_band_gap_eV": 1.38, "stable_charges": [0, -1], "transition_levels": [{"charges": "0/-1", "above_valence_band_eV": null, "below_conduction_band_eV": null}]}, "ground_state": {"method": "r²SCAN+rVV10", "program": "our DFT code", "energy_above_hull_meV_per_atom": 7, "magnetic_order": "none"}, "notes_on_the_results": {"notes": ["VASP then ran HSE06 on two of the defect's structures and on the perfect cell, with the atoms held. Those are the states that were stable in r²SCAN or might become so, and the hybrid hasn't tested any other charge. The valence-band top is the perfect cell's highest level, moved by HSE06's own step from its k-point to the true top, and the gap of 1.4 eV is HSE06's by our DFT code. The step from the perfect cell's highest filled level to the valence-band top is 0.53 eV, by two HSE06 runs in our DFT code on r²SCAN+rVV10's structures: the perfect supercell at its one k-point, and the crystal's own cell on a k-mesh. Having only one k-point shifts that level, usually downwards through the exact exchange, and counting the step from it cancels that error.", "A carrier is widely spread in the hybrid. In so small a cell its exchange with itself and the size correction then make its level too deep, so that isn't settled. In our tests such acceptors came out 0.15 to 0.35 eV deeper than measured.", "As the Fermi level rises through the gap, the defect's charge goes from 0 to −1. (0/−1) isn't settled, and came out 0.22 eV above the valence-band top and 1.15 eV below the conduction-band bottom. No positive state was found to be stable in the gap.", "Counting from the valence-band top, the study from r²SCAN+rVV10's energies, in the same gap, has (0/−1) shallow, about 0.079 eV from the valence-band top by a hydrogen-like model.", "At a charge of −1, it has 3 Mo at 2.01 Å, where Se had 3 Mo at 2.52 Å, and lies 0.7 Å off the site. At a charge of 0, with one unpaired electron, it has 3 Mo at 2.00 Å, where Se had 3 Mo at 2.52 Å, and lies 0.8 Å off the site.", "At a charge of 0 a carrier has a wide orbital, which in so small a cell gains up to 0.14 eV too much by exchange with itself, so it may be bound that much less.", "The remaining notes are on the crystal's structure and ground state.", "At its size, the gap in r²SCAN+rVV10 is typically 20 to 40% too narrow, by our tests, and can be under half the real one."]}, "run_times": {"this_property": ["Our DFT code, r²SCAN single point, 2 runs (3 atoms): 3 s (196 k-points) and 4 s (722 k-points) on 4 vCPUs (AMD EPYC).", "Our DFT code, r²SCAN single point with band energies, 3 runs (3 atoms): from 4 s (196 k-points, bands at 37 k-points) to 6 s (432 k-points, bands at 4 k-points) on 4 vCPUs (AMD EPYC), summing to 16 s.", "Our DFT code, HSE06 single point with band energies (3 atoms, 432 k-points, bands at 3 k-points): 39 s on 16 vCPUs (AMD EPYC).", "Our DFT code, r²SCAN DFPT Γ-point phonons, permittivity and Born charges with their ground state (3 atoms, 338 k-points, further k-points of its own for the field's response): 28 s on 4 vCPUs (AMD EPYC).", "pydefect, finite-size charge corrections, 7 runs: 2 to 3 s each on 4 vCPUs, summing to 17 s.", "Our DFT code, HSE06 single point of the perfect supercell for the step to the valence-band top (48 atoms, 1 k-point): 25 s on 16 vCPUs (Intel Xeon).", "Our DFT code, HSE06 single point with band edges for the step to the valence-band top (3 atoms, 324 k-points): 15 s on 16 vCPUs (Intel Xeon).", "Its runs, timed or not, include those on the perfect crystal, and the semilocal search for the defect's structures."]}}